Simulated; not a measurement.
{"formula": "Ca5GeSe6", "space_group": "C2/m", "property": "surface energy and band edges", "of": {"face": "(1 0 -1)", "termination": "Ca5GeSe6, with Ca5GeSe6 at 2.94 Å beneath it as cut"}, "method": {"name": "r²SCAN+rVV10 on a slab, with HSE06 for the band edges that are marked so", "program": "dft", "known_error": "In our tests on ten faces, ionisation energies were on average 0.4 eV off in HSE06 and 0.8 in r²SCAN, and up to 1.1 and 1.7 too low (MgO), and seven faces' affinities 0.3 and 0.4 eV off on average, and up to 0.9 and 1.2; the surface energy is untested."}, "notes": ["The cut breaks 9.7 Ca–Se (2.93 to 2.98 Å) and 1.9 Ge–Se (2.89 Å) bonds per nm², for the two new faces together.", "The slab is bare and stoichiometric. A learned potential (PET-OMat) chose its cut and starting positions, from which r²SCAN+rVV10 relaxed it, with its middle held. A reconstruction may have been missed.", "The remaining notes are on the crystal's structure and ground state.", "The gap in r²SCAN+rVV10 is typically 20 to 30% too narrow, by our tests."], "structure": {"cell": {"a": 7.191, "b": 12.453, "c": 7.19, "beta": 109.47}, "sites": [["Ca", "2a", 0, 0, 0], ["Ca", "4g", 0, 0.3338, 0], ["Ca", "4h", 0, 0.1667, 0.5], ["Ge", "2d", 0, 0.5, 0.5], ["Se", "4i", 0.2543, 0, 0.7459], ["Se", "8j", 0.2461, 0.3361, 0.7469]], "relaxed_in": "r²SCAN+rVV10", "starting_structure": "a calculated one from the Alexandria database", "slab": {"atoms": 72, "thickness_A": 17.6, "surface_cell": {"a": 8.3, "b": 12.45, "gamma": 90.0}}}, "values": {"surface_energy_J_per_m2": 0.52, "ionisation_energy_eV": 4.86, "electron_affinity_eV": 2.38, "ionisation_energy_hse06_eV": 5.04, "electron_affinity_hse06_eV": 2.12, "gap_at_face_eV": 2.48, "tensile_surface_stress_averaged_over_directions_N_per_m": 0.7, "outer_atoms_move_out_from_slab_middle_A": {"Se": 0.03, "Ca": -0.08, "Ge": -0.19}}, "ground_state": {"method": "r²SCAN+rVV10", "program": "dft", "energy_above_hull_meV_per_atom": 40, "magnetic_order": "none"}, "run_times": {"this_property": ["The learned potential PET-OMat, first guess at the structure, which DFT may not use (12 atoms): 7 s on 4 vCPUs (AMD EPYC).", "The learned potential PET-OMat, screening and relaxations of candidate slabs, 3 runs (at most 128 atoms): from 30 s (1 face) to 5.8 min (17 faces) on 16 vCPUs, summing to 7.2 min.", "r²SCAN+rVV10 relaxation in a fixed cell, 6 runs (cell with vacuum): from 21 s (36 atoms, 6 k-points, 5 steps) to 1.8 min (72 atoms, 4 k-points, 6 steps) on 16 vCPUs (Intel Xeon), summing to 7.2 min.", "r²SCAN+rVV10 single point, 8 runs (cell with vacuum): from 13 s (36 atoms, 4 k-points) to 73 s (72 atoms, 6 k-points) on 16 vCPUs (Intel Xeon), summing to 5.4 min.", "r²SCAN+rVV10 single point, 4 runs: from 15 s (12 atoms, 42 k-points) to 40 s (48 atoms, 2 k-points, cell with vacuum) on 4 vCPUs (Intel Xeon), summing to 1.7 min.", "r²SCAN+rVV10 single point with band energies, 3 runs (6 k-points, cell with vacuum): from 1.8 min (60 atoms, bands at 17 k-points) to 3.9 min (72 atoms, bands at 14 k-points) on 16 vCPUs (Intel Xeon), summing to 9.2 min.", "r²SCAN+rVV10 single point with band energies, 2 runs (12 atoms, bands at 1 k-point): 13 s (3×3×3 k-mesh) and 17 s (36 k-points) on 4 vCPUs (Intel Xeon).", "HSE06 single point with band energies (12 atoms, 36 k-points, bands at 3 k-points): 33 s on 16 vCPUs (Intel Xeon).", "HSE06 single point, 3 runs (cell with vacuum): from 2.2 min (36 atoms, 4 k-points) to 3.7 min (48 atoms, 4 k-points) on 16 vCPUs (Intel Xeon), summing to 8.3 min.", "Together these used 10 vCPU-hours.", "These runs were for 3 cuts of its faces together."]}}